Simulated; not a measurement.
{"formula": "Sr3Ca2Pt2", "space_group": "C2/m", "property": "optical response and colour of a metal", "method": {"name": "r²SCAN", "program": "dft", "known_error": "In our tests on 21 metals, its reflectance near 633 nm missed the measured one by 4 percentage points in the median, but by 19 to 28 in copper, TiN and AuAl₂, and in an earlier test by 38 in VN."}, "notes": ["The spectrum is that of independent particles, without local fields or spin–orbit coupling. The free electrons' damping isn't calculated, but taken as 0.1 eV. The transitions between bands are smeared by 0.1 eV, and their lifetimes, which would smooth peaks and dips, are left out.", "A reflectance is a flat surface's at normal incidence, and the colour is that of its mirror reflection in daylight. They and ε are means over polarisations. The film is free-standing and has that mean ε, and the sunlight is AM1.5G. The sphere is far smaller than the wavelength, and a value for a range is a mean over photon energy. The dip is the lowest clear local minimum from 390 to 750 nm, and its place is only rough.", "The lowest plasmon is taken as the first energy at which ε₁ rises through zero with an ε₂ under 2, or under 5 if that zero is sharp. The strongest peak of energy loss can lie far higher. Over 8 eV ε₁ often grazes zero, so the plasmon can be many eV wide, and another zero could have counted. Its energy hasn't been tested against measurement."], "structure": {"cell": {"a": 13.679, "b": 4.186, "c": 8.679, "beta": 110.23}, "sites": [["Sr", "2a", 0, 0, 0], ["Sr", "4i", 0.1287, 0, 0.4358], ["Ca", "4i", 0.3163, 0, 0.1654], ["Pt", "4i", 0.3183, 0, 0.7964]], "relaxed_in": "r²SCAN", "starting_structure": "a calculated one from the Alexandria database"}, "values": {"unscreened_plasma_energy_of_free_electrons_eV": 2.17, "least_unscreened_plasma_energy_over_polarisations_eV": 1.78, "polarisation_of_plasmon_and_onset": "in the direction in which the crystal conducts best", "lowest_plasmon_eV": 8.34, "interband_onset_eV": null, "reflectance_percent": {"450 nm": 38, "550 nm": 61, "633 nm": 63, "650 nm": 63}, "permittivity_at_633_nm": {"ε1": -7.6, "ε2": 9.9}, "dip_in_reflectance": {"wavelength_nm": 390, "reflectance_percent": 28}, "interband_ε2": {"0.5 eV": 43, "0.75 eV": 40, "1 eV": 35, "1.25 eV": 28, "1.5 eV": 19, "2 eV": 9.3, "3 eV": 4.3, "5 eV": 4.0}, "plasmonic_quality_−ε1/ε2_at_633_nm": 0.77, "colour_CIELAB": {"L*": 82, "a*": -4, "b*": 21, "C*": 22}, "sunlight_absorbed_by_an_opaque_piece_percent": 41, "daylight_through_a_10_nm_film_percent": 50, "width_of_hyperbolic_range_eV": 0.0, "absorption_of_a_small_sphere_in_water_um2_per_um3": {"400 to 700 nm": 41, "700 to 1350 nm": 6.3}, "mean_interband_ε2_from_800_to_2500_nm": 33}, "ground_state": {"method": "r²SCAN", "program": "dft", "energy_above_hull_meV_per_atom": 32, "magnetic_order": "none"}, "notes_on_the_results": {"notes": ["The free electrons' plasma energy is 2.17 eV (2.5 nearly perpendicular to the bc plane, 2.2 along b and 1.8 at 8° from c). The plasmon is given for light polarised in the direction in which the crystal conducts best. That polarisation's ε₁ first rises through zero at 0.63 eV, but with an ε₂ of 43 that is too damped to count as a plasmon. The lowest zero that is sharp, or has little loss, is the plasmon at 8.34 eV.", "Up to 8 eV, the mean ε₂ of the transitions between bands has a local peak of 5.4 at 3.6 eV. For light polarised in the direction in which the crystal conducts best, the ε₂ of the transitions between bands is already over 1 at 0.3 eV, the lowest energy that is looked at, so no onset is given. A clear window, in which it stays under 1 just above the plasmon, is looked for only where the plasmon lies under 5 eV.", "At 633 nm, by axis, ε is −10 + 7.6i at 28° from a, −6.4 + 11i along b and −6.0 + 11i at 48° from c. Depending on the polarisation, the reflectance runs from 59 to 72%, a contrast of 13 points.", "Between 0.5 and 5 eV, a small sphere of it in water absorbs with its most prominent peak at 2.62 eV, where its cross-section for each volume is 66 μm² per μm³ and ε is −2.4 + 2.8i for the polarisation that absorbs most. By 5 eV that cross-section has risen further, to 97. The sphere's plasmon needs ε₁ near −3.5 and a small ε₂.", "From 3.86 eV to 4.72 eV, ε₁ is negative for one polarisation and positive for another, and that is the widest of several such stretches. But to count as hyperbolic it has to be larger in size than ε₂ in both, and no such range is 0.05 eV wide. Within that stretch it comes nearest at 4.52 eV, where ε is −0.91 + 4.0i along b and 0.66 + 4.6i along c."]}, "run_times": {"this_property": ["r²SCAN single point with independent-particle optics (7 atoms, 288 k-points, 142 bands, k·p interpolation between the k-points): 4.0 min on 4 vCPUs (Intel Xeon)."]}}